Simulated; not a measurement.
{"formula": "NdCr4Al8", "space_group": "I4/mmm", "property": "orbital make-up of the electronic states", "method": {"name": "r²SCAN, with Löwdin's projections of the states", "program": "our DFT code", "known_error": "In our tests on 61 crystals, our DFT code and VASP agreed within 0.05 eV on a centre and 1 point on a share nine times in ten, but another choice of orbitals often changes a share by 10 to 60% of itself, and typically moves a centre by 0.1 eV, or by 0.3 for an early metal's d and 0.7 for a metal's p."}, "notes": ["Our DFT code projects the states on free atoms' orbitals, made orthogonal by Löwdin's method, and our own script averages over energy, so counts and shares are approximate.", "A shell's centre is the mean energy of the middle 80% of its filled states, over all its element's atoms, and its marks are the means around their 10% and 90% points. Its count includes its share of the bonds, so a formally empty shell has one too.", "Energies are from the Fermi level, and states are counted down to −17 eV. A shell may have gaps between its marks, so its centre is a mean and needn't be a level. Weight in a distant band can pull a mark far out, and the centre too.", "Densities of states are of both spins, and are converged to about 5%, except beside narrow peaks and in dips. Those at the Fermi level are averaged over about 0.1 eV, so beside a steep edge they take in its tail.", "The rest of the states lies in shells that aren't named, such as most elements' outer s, or in no orbital, as between the atoms. Most metals' empty p shells aren't projected on, so their neighbours' counts and shares take in part of that weight.", "The d shell of Nd is wide enough to take in part of the neighbours' states, so its weight in the filled states and at the Fermi level can be too high.", "The remaining notes are on the crystal's structure and ground state.", "Nd is calculated as trivalent, with its 4f electrons held in the core, so their moment and levels are left out. Its PAW file is pslibrary's, regenerated with an added f projector that was set by agreement with VASP.", "r²SCAN puts the magnetic metals Cr, Fe and Co too low in energy beside many of their compounds, so one that has been made can seem unstable, most of all where that element is among its competing phases.", "r²SCAN can give a metal moments that are too large, or that the real one lacks, and can choose the wrong order."], "structure": {"cell": {"a": 9.092, "c": 5.212}, "sites": [["Nd", "2a", 0, 0, 0], ["Cr", "8f", 0.25, 0.25, 0.25], ["Al", "8i", 0.3505, 0, 0], ["Al", "8j", 0.2724, 0.5, 0]], "relaxed_in": "r²SCAN", "starting_structure": "a calculated one from the Materials Project"}, "values": {"filled_shells": {"Nd 5d": {"electrons_per_atom": 2.4, "centre_eV": -2.47, "lower_mark_eV": -5.8, "upper_mark_eV": -0.6}, "Cr 3d": {"electrons_per_atom": 5.1, "centre_eV": -2.44, "lower_mark_eV": -4.2, "upper_mark_eV": -1.1}, "Al 3p": {"electrons_per_atom": 2.2, "centre_eV": -3.58, "lower_mark_eV": -7.5, "upper_mark_eV": -1.0}}, "states_at_the_fermi_level_per_eV_per_atom": 0.27, "mean_states_per_eV_per_atom_in_ranges_from_the_fermi_level": {"−1.5 to 0 eV": 0.41, "−0.3 to 0 eV": 0.26, "0 to 0.3 eV": 0.32, "0 to 1.5 eV": 0.65}, "shares_at_the_fermi_level_percent": {"Cr 3d": 44, "Al 3p": 31, "Nd 5d": 12, "the rest": 13}, "states_at_the_fermi_level_per_eV_per_atom_of_its_element": {"Nd 5d": 0.41, "Cr 3d": 0.38, "Al 3p": 0.13}}, "ground_state": {"method": "r²SCAN", "program": "our DFT code", "energy_above_hull_meV_per_atom": 4, "magnetic_order_without_4f_moments": "antiferromagnetic"}, "notes_on_the_results": {"notes": ["Within 1.5 eV of the Fermi level the density of states, per eV and atom and averaged over about 0.1 eV, is highest (1.04) at the upper end of that range. Within 1.5 eV of the Fermi level it is lowest (0.24) at −0.20 eV."]}, "run_times": {"this_property": ["Our DFT code, r²SCAN single point with density of states (26 atoms, 112 k-points, 832-point k-mesh for the density of states, spin-polarised): 64 s on 16 vCPUs (AMD EPYC)."]}}